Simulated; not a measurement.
{"formula": "MgP2", "space_group": "Pna2_1", "property": "lattice thermal conductivity", "of": {"temperature_K": 300}, "method": {"name": "the phonons' Boltzmann equation with three-phonon, four-phonon and isotope scattering, and wave-like tunnelling between branches, on forces from r²SCAN", "program": "The DFT code, phono3py 4.13 and FourPhonon 1.3, with our own scripts for the force constants", "known_error": "In our test of r²SCAN near 300 K on 44 crystals that are bonded in three dimensions, it lay typically 13% above single crystals' measured values and 50% above polycrystals', and one in ten was off by a factor of 2."}, "notes": ["The conductivity is a mean over directions, for the perfect lattice as it is at 0 K, whether or not that survives to this temperature.", "The force constants were fitted to the forces in 118 randomly displaced supercells, with Born charges found by perturbation theory with r²SCAN.", "The strongest bonds set the cubic forces' share, which says little of a loosely held atom.", "The carriers' medians are weighted by the heat that each mode carries, and that of the free path needn't be the product of the other two. These medians follow whichever modes still carry the heat, so more scattering can raise them.", "Branches are counted from the lowest at each wavevector.", "The phonons' mesh has 847 wavevectors, and a listed mode's share of the heat is that of all its equivalent wavevectors together. The modes nearest Γ also stand for the longer waves that the mesh misses, so their shares, and those of the lowest frequencies, depend on the mesh.", "Tunnelling between branches is in the conductivity, and is left out of the shares of the heat and of the medians.", "The grains' walls are taken to scatter every phonon. The values by axis within one grain have the bulk crystal's tunnelling.", "An element's sites are numbered in the order in which the structure lists them.", "Wavevectors q are in the reciprocal axes of the conventional cell.", "The remaining notes are on the crystal's structure and ground state.", "The gap in r²SCAN is typically 20 to 30% too narrow, by our tests."], "values": {"conductivity_W_per_m_K": 13, "conductivity_by_axis_W_per_m_K": {"a": 11, "b": 12, "c": 15}, "isotopically_pure_conductivity_W_per_m_K": 13, "conductivity_in_100_nm_grains_W_per_m_K": 5.7, "conductivity_by_axis_within_one_100_nm_grain_W_per_m_K": {"a": 4.5, "b": 5.5, "c": 7.2}, "frequency_below_which_heat_is_carried_in_100_nm_grains_cm-1": {"50%": 79, "90%": 195}, "percent_of_heat_by_the_lowest_three_branches_in_100_nm_grains": 56, "lattice_thermal_diffusivity_mm2_per_s": 8.2, "isochoric_heat_capacity_MJ_per_m3_K": 1.53, "heat_carriers": {"median_free_path_nm": 130, "median_speed_km_per_s": 3.2, "median_lifetime_ps": 37, "percent_of_heat_capacity_that_carries_half_the_heat": 0.85}, "frequency_below_which_heat_is_carried_cm-1": {"50%": 56, "90%": 120}, "percent_of_heat_by_frequency_cm-1": {"0 to 40": 32, "40 to 60": 22, "60 to 80": 18, "80 to 100": 13, "100 to 120": 5, "120 to 140": 2, "140 to 160": 1, "160 to 180": 1, "180 to 200": 1, "over 200": 4}, "percent_of_heat_by_branch": {"1": 31, "2": 26, "3": 17, "4": 8, "5": 7, "6": 1, "7 to 36": 10}, "modes_that_carry_the_most_heat": [{"branch": 1, "at": "q = (1/7, 0, 1/11)", "equivalent_wavevectors": 4, "frequency_cm-1": 25, "speed_km_per_s": 3.2, "lifetime_ps": 280, "percent_of_heat": 2.5}, {"branch": 3, "at": "q = (0, 0, 1/11)", "equivalent_wavevectors": 2, "frequency_cm-1": 36, "speed_km_per_s": 6.2, "lifetime_ps": 110, "percent_of_heat": 2.3}, {"branch": 3, "at": "q = (1/7, 1/11, 1/11)", "equivalent_wavevectors": 8, "frequency_cm-1": 63, "speed_km_per_s": 6.2, "lifetime_ps": 31, "percent_of_heat": 2.0}, {"branch": 3, "at": "q = (1/7, 0, 0)", "equivalent_wavevectors": 2, "frequency_cm-1": 33, "speed_km_per_s": 6.8, "lifetime_ps": 97, "percent_of_heat": 2.0}, {"branch": 1, "at": "q = (1/7, 1/11, 1/11)", "equivalent_wavevectors": 8, "frequency_cm-1": 28, "speed_km_per_s": 3.0, "lifetime_ps": 120, "percent_of_heat": 1.8}, {"branch": 2, "at": "q = (1/7, 1/11, 1/11)", "equivalent_wavevectors": 8, "frequency_cm-1": 33, "speed_km_per_s": 3.3, "lifetime_ps": 98, "percent_of_heat": 1.8}, {"branch": 3, "at": "q = (0, 1/11, 0)", "equivalent_wavevectors": 2, "frequency_cm-1": 35, "speed_km_per_s": 6.2, "lifetime_ps": 83, "percent_of_heat": 1.7}, {"branch": 3, "at": "q = (0, 1/11, 1/11)", "equivalent_wavevectors": 4, "frequency_cm-1": 55, "speed_km_per_s": 6.5, "lifetime_ps": 44, "percent_of_heat": 1.7}], "heat_capacity_weighted_anharmonic_linewidth_percent_of_frequency": 0.92, "cubic_forces_at_classical_thermal_displacements_percent_of_harmonic": 18, "four_phonon_percent_of_heat_carrying_phonons_scattering": 7, "tunnelling_percent_of_conductivity": 1}, "structure": {"cell": {"a": 9.845, "b": 5.373, "c": 5.243}, "sites": [["Mg", "4a", 0.1481, 0.1017, 0], ["P", "4a", 0.0047, 0.7274, 0.1435], ["P", "4a", 0.122, 0.4465, 0.3429]], "relaxed_in": "r²SCAN", "starting_structure": "a calculated one from the Alexandria database"}, "ground_state": {"method": "r²SCAN", "program": "dft", "energy_above_hull_meV_per_atom": 63, "magnetic_order": "none"}, "notes_on_the_results": {"notes": ["The conductivity would be 8% higher without four-phonon scattering, and 1% lower in the relaxation-time approximation.", "Our own correction for the longest sound waves, which phono3py's mesh samples poorly, gives 13% of the conductivity.", "By the fitted force constants, the lowest optical mode at Γ is 68 cm⁻¹, moving the atoms mostly along c, with 91% of its kinetic energy on P (47% on P1 and 44% on P2); and the lowest mode of the waves that double the cell, at q = (1/2, 0, 0), is 53 cm⁻¹, with 75% of its kinetic energy on P (40% on P2 and 36% on P1) and 25% on Mg.", "A separate calculation of its harmonic spectrum, by frozen waves, found no imaginary mode at its own wavevectors."]}, "run_times": {"this_property": ["Drawing of randomly displaced supercells: 1 s on 4 vCPUs (AMD EPYC).", "r²SCAN single point, 118 runs: from 6 s (36 atoms, 12 k-points) to 26 s (48 atoms, 12 k-points) on 16 vCPUs (AMD EPYC), summing to 24 min.", "r²SCAN single point, 4 runs (36 atoms): from 10 s (6 k-points) to 22 s (8 k-points) on 4 vCPUs (AMD EPYC), summing to 69 s.", "r²SCAN DFPT permittivity and Born charges with their ground state (12 atoms, 75 k-points, further k-points of its own for the field's response): 24 s on 16 vCPUs (AMD EPYC).", "phono3py and FourPhonon, phonon Boltzmann transport with three-phonon scattering and randomly sampled four-phonon processes, after a fit of force constants to given forces (12 atoms, 847 three-phonon q-points): 4.7 min on 16 vCPUs (Intel Xeon).", "Together these used 7.8 vCPU-hours."]}}